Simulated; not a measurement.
{"formula": "CuAu4Zn4", "space_group": "I4/mmm", "property": "electric field gradients and quadrupole couplings", "method": {"name": "r²SCAN", "program": "dft", "known_error": "These runs use's own PAW data, which differ from the ground state's."}, "notes": ["The gradients are for atoms at rest. Vzz is the tensor's principal value of largest size. A coupling is the size of eQVzz/h, for the isotope's tabulated quadrupole moment Q (Stone, IAEA, INDC(NDS)-0833, 2021).", "Spin–orbit coupling is left out, which can move the gradients at and beside Au. In our tests it moved some heavy elements' by next to nothing, and Bi's in Bi₂Se₃ by over half."], "caution": "Some of these results are doubtful; see the notes after them.", "values": {"sites": {"Cu": {"Vzz_1e21_V_per_m2": 3.01, "asymmetry": 0.0, "isotope": "63Cu", "quadrupole_coupling_size_MHz": 16.0, "highest_NQR_line_MHz": 7.99}, "Au": {"Vzz_1e21_V_per_m2": -4.31, "asymmetry": 0.44, "Vzz_axis": "at right angles to c (towards a neighbouring Cu)", "isotope": "197Au", "quadrupole_coupling_size_MHz": 57.0, "highest_NQR_line_MHz": 29.4}, "Zn": {"Vzz_1e21_V_per_m2": 2.38, "asymmetry": 0.12, "isotope": "67Zn", "quadrupole_coupling_size_MHz": 7.03, "highest_NQR_line_MHz": 2.1}}}, "structure": {"cell": {"a": 8.442, "c": 3.852}, "sites": [["Cu", "2a", 0, 0, 0], ["Au", "8i", 0.3152, 0, 0], ["Zn", "8h", 0.3381, 0.3381, 0]], "relaxed_in": "r²SCAN", "starting_structure": "a calculated one from the Alexandria database"}, "ground_state": {"method": "r²SCAN", "program": "dft", "energy_above_hull_meV_per_atom": 39, "magnetic_order": "none"}, "notes_on_the_results": {"notes": ["By Löwdin's projections in the DFT code, Au's d orbitals hold 9.78 electrons, and dxy + dx²−y² − (dxz + dyz)/2 − dz² is −0.01, with z along the axis of Vzz. These counts move charge from anions to cations, so they compare only between sites with like neighbours, and to about 0.03 electron. A positive imbalance makes Vzz more positive, but uneven p orbitals, which aren't counted, often outweigh it.", "The gradient at Au is less sure than the known error says. Those of linear gold(I) were 11 to 38% too small, and those of square-planar gold(III) up to 1.9 mm/s off, most of all where the measured one is near zero.", "At Cu and Zn, a coarser mesh of k-points may change the gradient by up to a quarter, or by 0.04 × 10²¹ V/m² where it is small."]}, "run_times": {"this_property": ["r²SCAN single point with electric field gradients (9 atoms, 3,000 k-points): 63 s on 4 vCPUs (Intel Xeon).", "r²SCAN single point with electric field gradients on a coarser k-mesh as a check (9 atoms, 1,440 k-points): 57 s on 4 vCPUs (Intel Xeon).", "r²SCAN single point (9 atoms, 648 k-points): 38 s on 4 vCPUs (Intel Xeon).", "Together these used 11 vCPU-minutes."]}}